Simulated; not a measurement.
{"formula": "Ag2Al2SeS3", "space_group": "C2", "property": "point defect", "of": {"defect": "Se on S's site", "site": ["S", "4c", 0.2508, 0.267, 0.7026]}, "method": {"name": "DD-RSH-CAM supercell at one k-point, with the atoms held where r²SCAN left them after a search in PBEsol, and corrected for its size", "program": "VASP 6.6.1, with our DFT code for the band gap and the permittivities, and pydefect 0.10.1 for the correction", "known_error": "This sort of defect wasn't checked systematically, but donors' levels deeper than 0.1 eV were 0.4 eV from measured ones on average, and anion vacancies' 0.2 eV."}, "notes": ["An electron that might trap itself beside it wasn't sought. Only the nearest neighbours are listed, so longer bonds may be left out.", "The remaining notes are on the crystal's structure and ground state.", "r²SCAN puts Cu's and Ag's filled d levels too high, so such a compound's gap is typically 0.6 to 1.1 eV too narrow, and can close."], "values": {"host_band_gap_eV": 3.57, "stable_charges": [0], "transition_levels": []}, "structure": {"cell": {"a": 11.923, "b": 5.751, "c": 5.847, "beta": 118.53}, "sites": [["Ag", "4c", 0.1339, 0, 0.871], ["Al", "4c", 0.127, 0.5177, 0.3822], ["Se", "2a", 0, 0.2957, 0], ["S", "2b", 0, 0.7198, 0.5], ["S", "4c", 0.2508, 0.267, 0.7026]], "relaxed_in": "r²SCAN", "starting_structure": "a calculated one from the Open Quantum Materials Database"}, "ground_state": {"method": "r²SCAN", "program": "our DFT code", "energy_above_hull_meV_per_atom": 3, "magnetic_order": "none"}, "notes_on_the_results": {"notes": ["Charges from +2 to −2 were calculated, in a supercell of 48 atoms whose images lie 10.5 Å apart. There, at one mean-value k-point, away from Γ, VASP relaxed 14 defect structures with PBEsol, and then, with r²SCAN, the best at each charge that the defect held. A relaxation stops, often at its first step in the second functional, once it is predicted to gain under 4 meV more in the first or 8 meV in the second, and that gain is counted. One that runs out of steps may have up to 50 meV left. The size correction (after Kumagai and Oba) uses a static permittivity of 7.7 to 8.0 by axis. Of two sites it is on the one that is lowest at a charge of 0, by 0.01 eV in PBEsol. Its other charges were started only there, and on another site its levels may differ.", "VASP then ran DD-RSH-CAM on one of the defect's structures and on the perfect cell, with the atoms held. Those are the states that were stable in r²SCAN or might become so, and the hybrid hasn't tested any other charge. The valence-band top is the perfect cell's highest level, moved by r²SCAN's step from its k-point to the true top, and the gap of 3.6 eV is DD-RSH-CAM's by our DFT code. DD-RSH-CAM's share of exact exchange falls from 100% at short range to 18% at long range, which is the inverse of the crystal's electronic permittivity, and is half way between at 0.4 Å.", "The defect is neutral at every Fermi level, with no level found in the gap. No positive state was found to be stable in the gap. No negative state was found to be stable in the gap.", "Counting from the valence-band top, the study from r²SCAN's energies, in HSE06's gap of 2.9 eV, has no level in the gap.", "At a charge of 0, it has 2 Al at 2.38 Å and 2 Ag at 2.66 Å, where S had 2 Al at 2.26 Å and 2 Ag at 2.57 Å."]}, "run_times": {"this_property": ["Our DFT code, r²SCAN DFPT permittivity and Born charges with their ground state (8 atoms, 96 k-points, further k-points of its own for the field's response): 19 s on 16 vCPUs (AMD EPYC).", "Our DFT code, RPA@r²SCAN dielectric matrix at one q-point with its ground state (8 atoms, 4 k-points, 735 empty bands, 150 eV screening cutoff): 15 s on 16 vCPUs (AMD EPYC).", "Our DFT code, DD-RSH-CAM single point (8 atoms, 60 k-points): 66 s on 16 vCPUs (AMD EPYC).", "Our DFT code, DD-RSH-CAM's screened stand-in single point with band energies (8 atoms, 60 k-points, bands at 3 k-points): 76 s on 16 vCPUs (AMD EPYC).", "Our DFT code, r²SCAN single point (8 atoms, 60 k-points): 9 s on 4 vCPUs (AMD EPYC).", "Our DFT code, HSE06 single point with band energies (8 atoms, 60 k-points, bands at 3 k-points): 57 s on 16 vCPUs (AMD EPYC).", "Our DFT code, r²SCAN single point with band energies (8 atoms, 5×5×5 k-mesh, bands at 4 k-points): 13 s on 4 vCPUs (AMD EPYC).", "Our DFT code, r²SCAN DFPT Γ-point phonons, permittivity and Born charges with their ground state (8 atoms, 96 k-points, further k-points of its own for the field's response): 37 s on 16 vCPUs (AMD EPYC).", "pydefect, finite-size charge corrections, 12 runs: 2 s each on 4 vCPUs (AMD EPYC), summing to 24 s.", "Its runs, timed or not, include those on the perfect crystal, and the semilocal search for the defect's structures."]}}